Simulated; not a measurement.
{"formula": "SrFeCoGe2", "space_group": "I-4m2", "property": "magnetocrystalline anisotropy and orbital moments", "method": {"name": "r²SCAN with spin–orbit coupling, in the projected form, by second variation, summed by tetrahedra", "program": "dft", "known_error": "On 20 ferromagnetic metals in our tests, given their measured structures and orders, it had the measured easy direction for 16 and the anisotropy constant within a factor of two for 10, but another order can reverse its sign. r²SCAN has no unique form for spins that can tilt. On 60 random magnets with small cells, in the DFT code but with smearing, older PAW data and coarser k-meshes, the spin–orbit part in its multicollinear form, which we trust less, differed from the projected form's by a median of 21%, and had the other sign for 6. In the projected form, second variation came within 10% of self-consistent runs for 56 of the 58 of those that had both."}, "notes": ["These values belong to the calculated collinear order, which may well not be the real one, and another order would have others.", "The anisotropy is for 0 K, and includes the dipolar energy. We haven't tested the orbital moments against measurements.", "The remaining notes are on the crystal's structure and ground state.", "r²SCAN puts the magnetic metals Cr, Fe and Co too low in energy beside many of their compounds, so one that has been made can seem unstable, most of all where that element is among its competing phases.", "r²SCAN can give a metal moments that are too large, or that the real one lacks, and can choose the wrong order."], "caution": "The crystal's structure or ground state is in some doubt; see the notes after the results.", "structure": {"cell": {"a": 4.163, "c": 10.591}, "sites": [["Sr", "2a", 0, 0, 0], ["Fe", "2c", 0, 0.5, 0.25], ["Co", "2d", 0, 0.5, 0.75], ["Ge", "4e", 0, 0, 0.3622]], "relaxed_in": "r²SCAN", "starting_structure": "a calculated one from the Alexandria database"}, "values": {"anisotropy_constant_MJ_per_m3": 0.27, "anisotropy_energy_meV_per_magnetic_atom": 0.078, "easy_axis": "[1 −1 0]", "hard_axis": "[110]", "direction_is_clear_of_the_k_point_error": true, "orbital_moments_μB": {"spins along [1 −1 0]": {"Fe": 0.077, "Co": 0.071}, "spins along c": {"Fe": 0.053, "Co": 0.082}}}, "ground_state": {"method": "r²SCAN", "program": "dft", "energy_above_hull_meV_per_atom": 142, "magnetic_order": "antiferromagnetic"}, "notes_on_the_results": {"notes": ["In the calculated order, spins are opposed in half of the Co–Fe pairs at 2.94 Å and in all of the Co–Co pairs at 4.16 Å. The real crystal's pattern can be another.", "Spin–orbit coupling is added to the collinear state by second variation. In r²SCAN the spin moments within atomic spheres are Fe ±2.56, Co ±1.34 μB. The magnetic atoms are taken to be those of Fe and Co.", "The easiest direction is [1 −1 0]. Spins along c cost 0.078 meV per magnetic atom more, and along [110], the hardest, 0.169. The barrier between the first two is K = 0.271 MJ/m³, to within about 0.003 from the k-points and how they are summed. The order has less symmetry than the crystal, and this is for the domain whose spins are reversed by the shortest step along [1 −1 1] and kept by that along [111].", "In meV per magnetic atom, the energy along c less that along [1 −1 0] is made of +0.107 from spin–orbit coupling in second variation with smearing, −0.002 from removing the smearing and −0.027 from the dipolar fields between the atoms (without a sample's shape). Half the change in each element's spin–orbit energy is Sr +0.012, Fe +0.130, Co −0.024, Ge −0.016. That splits what two elements cause together equally between them, and would add up to the first part if second order were exact.", "Orbital moments are means over a site's atoms, projected on orthogonalised (Löwdin) atomic orbitals, in second variation, and positive where parallel to the atom's spin.", "The dipolar part is summed over the spin density of the run without spin–orbit coupling. It leaves out each atom's field on itself, taking an atom to be all the points that lie nearest to it. With touching spheres as the atoms, it would be −0.026 meV per magnetic atom, in place of −0.027.", "In its projected form, r²SCAN sees the spin density only along the direction that is being tested, so a tilt of the spins away from that direction has no exchange field.", "The finest k-mesh has 2,048 points. The directions' energies are summed on it by tetrahedra, which have no smearing but converge more slowly with the k-mesh. The density, the spin and orbital moments and the elements' shares have a Gaussian smearing of 0.1 eV. The PAW data and the cutoff, of 561 eV, are the defaults of the DFT code.", "The remaining notes are on the crystal's structure and ground state.", "In its magnetic order, a distortion strains the crystal by up to 0.7%, which is averaged out in the structure that is given."]}, "run_times": {"this_property": ["r²SCAN single point (10 atoms, 256 k-points, spin-polarised): 52 s on 4 vCPUs (Intel Xeon).", "NumPy and SciPy, dipolar sum over the spin density: 4 s on 4 vCPUs (Intel Xeon).", "r²SCAN single point with force-theorem magnetic anisotropy, continued from the converged state, 2 runs (10 atoms, 256 k-points, spin-polarised): 2.6 min and 9.8 min (2,048-point k-mesh for the non-self-consistent bands) on 4 vCPUs (Intel Xeon).", "Together these used 54 vCPU-minutes."]}}